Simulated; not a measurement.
{"formula": "Sc5Sb4Te", "space_group": "I4/m", "property": "surface energy and work function", "of": {"face": "(1 1 0)", "terminations": ["ScTe, with ScSb at 1.31 Å beneath it as cut", "ScSb, with ScSb at 1.33 Å and ScSb at 2.59 Å beneath it as cut"]}, "method": {"name": "r²SCAN+rVV10 on a slab", "program": "our DFT code", "known_error": "In our r²SCAN tests, work functions were 0.2 eV too low on average and up to 0.7 (37 faces of 16 crystals), and five elements' mean surface energies within 21% of measurement; compounds' are untested."}, "notes": ["The surface stress is rough: in our test on one face of a metal, it went from 0.8 to 1.9 N/m with the mesh and the thickness.", "The cut breaks 10.4 Sc–Sb (2.91 to 2.92 Å) and 5.2 Sc–Te (2.99 Å) bonds per nm², for the two new faces together.", "The slab's two sides differ, so its energy and stress are their means, and any pair of numbers is in the order of the terminations.", "The slab is bare and stoichiometric. A learned potential (PET-OMat) chose its cut and starting positions, from which r²SCAN+rVV10 relaxed it, with its middle held. A reconstruction may have been missed, and no other thickness was tried.", "The values leave out spin–orbit coupling."], "values": {"mean_surface_energy_J_per_m2": 0.97, "work_function_eV": [3.38, 4.17], "mean_tensile_surface_stress_averaged_over_directions_N_per_m": 0.9, "outer_atoms_move_out_from_slab_middle_A": [{"Sc": -0.31, "Te": 0.17}, {"Sc": -0.2, "Sb": 0.17}]}, "structure": {"cell": {"a": 9.265, "c": 5.855}, "sites": [["Sc", "2a", 0, 0, 0], ["Sc", "8h", 0.194, 0.3985, 0], ["Sb", "8h", 0.1018, 0.7014, 0], ["Te", "2b", 0, 0, 0.5]], "relaxed_in": "r²SCAN+rVV10", "starting_structure": "a guess, made by putting other elements into another crystal's structure, and relaxing or resizing it with learned potentials", "slab": {"atoms": 20, "thickness_A": 13.1, "surface_cell": {"a": 5.85, "b": 7.18, "gamma": 65.9}}}, "ground_state": {"method": "r²SCAN+rVV10", "program": "our DFT code", "energy_above_hull_meV_per_atom": 2, "magnetic_order": "none"}, "notes_on_the_results": {"notes": ["Another cut of this face gives 0.99 J/m².", "The remaining notes are on the crystal's structure and ground state.", "An estimate puts this formula's other structure higher. It rests on a stored DFT result in VASP's r²SCAN, shifted by a fit to the scale of our DFT code's r²SCAN+rVV10. Only the shift depends on a structure that a learned potential relaxed."]}, "run_times": {"this_property": ["The learned potential PET-OMat, first guess at the structure, which DFT may not use (10 atoms): 9 s on 4 vCPUs (AMD EPYC).", "The learned potential PET-OMat, screening and relaxations of candidate slabs, 4 runs (at most 112 atoms): from 26 s (1 face) to 2.3 min (14 faces) on 16 vCPUs, summing to 4.3 min.", "Our DFT code, r²SCAN+rVV10 relaxation in a fixed cell, 5 runs (cell with vacuum): from 26 s (30 atoms, 28 k-points, 4 steps) to 1.8 min (40 atoms, 21 k-points, 4 steps) on 16 vCPUs, summing to 5.3 min.", "Our DFT code, r²SCAN+rVV10 single point, 10 runs: from 16 s (10 atoms, 10×10×10 k-mesh) to 95 s (60 atoms, 30 k-points, cell with vacuum) on 16 vCPUs (AMD EPYC), summing to 8.7 min.", "Together these used 4.9 vCPU-hours.", "These runs were for 5 cuts of its faces together."]}}